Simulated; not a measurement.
{"formula": "Ba(OCN)I", "space_group": "Pnma", "property": "infrared spectrum", "method": {"name": "r²SCAN, from the harmonic vibrations at Γ and the Born charges", "program": "dft", "known_error": "In our tests of r²SCAN on 200 measured infrared and Raman lines of 41 crystals, half of the frequencies were within 1.6% and nine in ten within 7%, soft ones worst, but no intensity was compared with a measurement."}, "notes": ["By symmetry, the optical modes are 10Ag + 5B1g + 10B2g + 5B3g, seen in Raman spectra alone; 9B1u + 4B2u + 9B3u, seen in infrared spectra alone; and 5Au, seen in neither.", "Only a few kinds of bond are examined in naming a mode's motion, so it may also stretch others.", "The lines are at their harmonic, transverse frequencies. Stability away from Γ wasn't calculated. Intensities are areas, averaged over directions and for a mole of the formula as it's written. A relative one has the largest as 100, and is null where symmetry forbids the line. Brackets give the direction of the field that is absorbed. Only the main shares of the kinetic energy are given.", "The values leave out spin–orbit coupling.", "The remaining notes are on the crystal's structure and ground state.", "The gap in r²SCAN is typically 20 to 30% too narrow, by our tests.", "With spin–orbit coupling a gap in r²SCAN is usually too narrow, so it needn't be nearer the real one than the gap without."], "structure": {"cell": {"a": 8.58, "b": 4.652, "c": 11.952}, "sites": [["Ba", "4c", 0.2375, 0.25, 0.1517], ["C", "4c", 0.1174, 0.25, 0.4489], ["O", "4c", 0.069, 0.25, 0.3538], ["N", "4c", 0.1627, 0.25, 0.5427], ["I", "4c", 0.0904, 0.25, 0.8567]], "relaxed_in": "r²SCAN", "starting_structure": "a calculated one from the Open Quantum Materials Database"}, "values": {"infrared_active_lines": 22, "strongest_line_cm-1": 2250, "its_intensity_km_per_mol": 1413, "total_intensity_km_per_mol": 2197, "highest_polar_longitudinal_frequency_cm-1": 2288, "lines": [{"frequency_cm-1": 42, "symmetry": "B1g", "relative_intensity": null, "raman_active": true, "kinetic_energy": "Ba 60%, I 35%"}, {"frequency_cm-1": 43, "symmetry": "Ag", "relative_intensity": null, "raman_active": true, "kinetic_energy": "Ba 55%, I 41%"}, {"frequency_cm-1": 47, "symmetry": "Au", "relative_intensity": null, "raman_active": false, "kinetic_energy": "Ba 65%, I 25%"}, {"frequency_cm-1": 53, "symmetry": "B1u (∥ c)", "relative_intensity": 0, "raman_active": false, "kinetic_energy": "I 68%, Ba 21%"}, {"frequency_cm-1": 55, "symmetry": "B3g", "relative_intensity": null, "raman_active": true, "kinetic_energy": "Ba 89%"}, {"frequency_cm-1": 55, "symmetry": "Ag", "relative_intensity": null, "raman_active": true, "kinetic_energy": "Ba 50%, I 40%"}, {"frequency_cm-1": 62, "symmetry": "B3u (∥ a)", "relative_intensity": 0, "raman_active": false, "kinetic_energy": "I 97%"}, {"frequency_cm-1": 64, "symmetry": "Au", "relative_intensity": null, "raman_active": false, "kinetic_energy": "I 75%, Ba 23%"}, {"frequency_cm-1": 65, "symmetry": "B3g", "relative_intensity": null, "raman_active": true, "kinetic_energy": "I 97%"}, {"frequency_cm-1": 65, "symmetry": "B2g", "relative_intensity": null, "raman_active": true, "kinetic_energy": "I 94%"}, {"frequency_cm-1": 69, "symmetry": "B1g", "relative_intensity": null, "raman_active": true, "kinetic_energy": "I 62%, Ba 32%"}, {"frequency_cm-1": 71, "symmetry": "B2g", "relative_intensity": null, "raman_active": true, "kinetic_energy": "I 91%"}, {"frequency_cm-1": 72, "symmetry": "Ag", "relative_intensity": null, "raman_active": true, "kinetic_energy": "I 62%, Ba 30%"}, {"frequency_cm-1": 75, "symmetry": "B2u (∥ b)", "relative_intensity": 2, "raman_active": false, "kinetic_energy": "I 56%, Ba 41%"}, {"frequency_cm-1": 76, "symmetry": "B1u (∥ c)", "relative_intensity": 2, "raman_active": false, "kinetic_energy": "I 56%, Ba 40%"}, {"frequency_cm-1": 82, "symmetry": "B3u (∥ a)", "relative_intensity": 3, "raman_active": false, "kinetic_energy": "Ba 50%, I 49%"}, {"frequency_cm-1": 83, "symmetry": "Ag", "relative_intensity": null, "raman_active": true, "kinetic_energy": "I 54%, Ba 45%"}, {"frequency_cm-1": 89, "symmetry": "B1u (∥ c)", "relative_intensity": 0, "raman_active": false, "kinetic_energy": "Ba 71%, I 26%"}, {"frequency_cm-1": 90, "symmetry": "B3u (∥ a)", "relative_intensity": 0, "raman_active": false, "kinetic_energy": "Ba 83%"}, {"frequency_cm-1": 95, "symmetry": "B2g", "relative_intensity": null, "raman_active": true, "kinetic_energy": "Ba 87%"}, {"frequency_cm-1": 111, "symmetry": "B2g", "relative_intensity": null, "raman_active": true, "kinetic_energy": "Ba 87%"}, {"frequency_cm-1": 123, "symmetry": "Au", "relative_intensity": null, "raman_active": false, "kinetic_energy": "O 72%, C 19%", "motion": "shifts OCN groups"}, {"frequency_cm-1": 128, "symmetry": "B2u (∥ b)", "relative_intensity": 2, "raman_active": false, "kinetic_energy": "O 70%, C 17%", "motion": "shifts OCN groups"}, {"frequency_cm-1": 135, "symmetry": "B3g", "relative_intensity": null, "raman_active": true, "kinetic_energy": "O 86%", "motion": "shifts OCN groups"}, {"frequency_cm-1": 136, "symmetry": "B1g", "relative_intensity": null, "raman_active": true, "kinetic_energy": "O 82%, C 15%", "motion": "shifts OCN groups"}, {"frequency_cm-1": 142, "symmetry": "B3u (∥ a)", "relative_intensity": 3, "raman_active": false, "kinetic_energy": "N 44%, C 25%, O 20%", "motion": "shifts OCN groups"}, {"frequency_cm-1": 145, "symmetry": "B1u (∥ c)", "relative_intensity": 1, "raman_active": false, "kinetic_energy": "N 48%, C 24%, O 16%", "motion": "shifts OCN groups"}, {"frequency_cm-1": 156, "symmetry": "Ag", "relative_intensity": null, "raman_active": true, "kinetic_energy": "N 55%, C 25%", "motion": "shifts OCN groups"}, {"frequency_cm-1": 157, "symmetry": "B2g", "relative_intensity": null, "raman_active": true, "kinetic_energy": "O 35%, N 33%, C 27%", "motion": "shifts OCN groups"}, {"frequency_cm-1": 167, "symmetry": "Ag", "relative_intensity": null, "raman_active": true, "kinetic_energy": "N 48%, O 27%, C 19%", "motion": "shifts OCN groups"}, {"frequency_cm-1": 168, "symmetry": "B2g", "relative_intensity": null, "raman_active": true, "kinetic_energy": "N 65%, C 18%", "motion": "shifts OCN groups"}, {"frequency_cm-1": 169, "symmetry": "B1u (∥ c)", "relative_intensity": 7, "raman_active": false, "kinetic_energy": "O 30%, N 29%, C 21%", "motion": "shifts OCN groups"}, {"frequency_cm-1": 175, "symmetry": "B3u (∥ a)", "relative_intensity": 1, "raman_active": false, "kinetic_energy": "N 36%, O 32%, C 22%", "motion": "shifts OCN groups"}, {"frequency_cm-1": 184, "symmetry": "Ag", "relative_intensity": null, "raman_active": true, "kinetic_energy": "O 71%"}, {"frequency_cm-1": 191, "symmetry": "B2g", "relative_intensity": null, "raman_active": true, "kinetic_energy": "O 74%", "motion": "turns OCN groups"}, {"frequency_cm-1": 199, "symmetry": "B3u (∥ a)", "relative_intensity": 0, "raman_active": false, "kinetic_energy": "O 60%, N 32%", "motion": "turns OCN groups"}, {"frequency_cm-1": 201, "symmetry": "B1u (∥ c)", "relative_intensity": 0, "raman_active": false, "kinetic_energy": "O 66%, N 31%", "motion": "turns OCN groups"}, {"frequency_cm-1": 209, "symmetry": "B3g", "relative_intensity": null, "raman_active": true, "kinetic_energy": "N 74%, C 16%"}, {"frequency_cm-1": 210, "symmetry": "B1g", "relative_intensity": null, "raman_active": true, "kinetic_energy": "N 74%", "motion": "turns OCN groups"}, {"frequency_cm-1": 217, "symmetry": "B2u (∥ b)", "relative_intensity": 6, "raman_active": false, "kinetic_energy": "N 74%", "motion": "turns OCN groups"}, {"frequency_cm-1": 219, "symmetry": "Au", "relative_intensity": null, "raman_active": false, "kinetic_energy": "N 72%", "motion": "turns OCN groups"}, {"frequency_cm-1": 618, "symmetry": "B3u (∥ a)", "relative_intensity": 4, "raman_active": false, "kinetic_energy": "C 71%, O 16%", "motion": "bends OCN groups"}, {"frequency_cm-1": 618, "symmetry": "B1u (∥ c)", "relative_intensity": 0, "raman_active": false, "kinetic_energy": "C 71%, O 16%", "motion": "bends OCN groups"}, {"frequency_cm-1": 623, "symmetry": "Au", "relative_intensity": null, "raman_active": false, "kinetic_energy": "C 69%, N 18%", "motion": "bends OCN groups"}, {"frequency_cm-1": 623, "symmetry": "B2u (∥ b)", "relative_intensity": 4, "raman_active": false, "kinetic_energy": "C 69%, N 18%", "motion": "bends OCN groups"}, {"frequency_cm-1": 627, "symmetry": "Ag", "relative_intensity": null, "raman_active": true, "kinetic_energy": "C 70%, O 16%", "motion": "bends OCN groups"}, {"frequency_cm-1": 628, "symmetry": "B2g", "relative_intensity": null, "raman_active": true, "kinetic_energy": "C 70%, O 16%", "motion": "bends OCN groups"}, {"frequency_cm-1": 632, "symmetry": "B3g", "relative_intensity": null, "raman_active": true, "kinetic_energy": "C 69%, N 19%", "motion": "bends OCN groups"}, {"frequency_cm-1": 632, "symmetry": "B1g", "relative_intensity": null, "raman_active": true, "kinetic_energy": "C 69%, N 19%", "motion": "bends OCN groups"}, {"frequency_cm-1": 1293, "symmetry": "Ag", "relative_intensity": null, "raman_active": true, "kinetic_energy": "O 54%, N 44%", "motion": "stretches C–O"}, {"frequency_cm-1": 1293, "symmetry": "B1u (∥ c)", "relative_intensity": 5, "raman_active": false, "kinetic_energy": "O 54%, N 44%", "motion": "stretches C–O"}, {"frequency_cm-1": 1294, "symmetry": "B2g", "relative_intensity": null, "raman_active": true, "kinetic_energy": "O 54%, N 44%", "motion": "stretches C–O"}, {"frequency_cm-1": 1295, "symmetry": "B3u (∥ a)", "relative_intensity": 0, "raman_active": false, "kinetic_energy": "O 54%, N 45%", "motion": "stretches C–O"}, {"frequency_cm-1": 2215, "symmetry": "Ag", "relative_intensity": null, "raman_active": true, "kinetic_energy": "C 70%, N 23%", "motion": "stretches C–N"}, {"frequency_cm-1": 2224, "symmetry": "B2g", "relative_intensity": null, "raman_active": true, "kinetic_energy": "C 70%, N 23%", "motion": "stretches C–N"}, {"frequency_cm-1": 2250, "symmetry": "B1u (∥ c)", "relative_intensity": 100, "raman_active": false, "kinetic_energy": "C 70%, N 23%", "motion": "stretches C–N"}, {"frequency_cm-1": 2278, "symmetry": "B3u (∥ a)", "relative_intensity": 13, "raman_active": false, "kinetic_energy": "C 70%, N 22%", "motion": "stretches C–N"}]}, "ground_state": {"method": "r²SCAN", "program": "dft", "energy_above_hull_meV_per_atom": 45, "magnetic_order": "none"}, "notes_on_the_results": {"notes": ["The Born charges, as means over directions and each element's atoms, are 2.76 for Ba, 1.29 for C, −1.43 for O, −1.44 for N and −1.17 for I. A line's dipole needn't follow from the mean Born charges, since their principal values run from 0.21 to 3.34 for C, from −2.92 to −0.46 for O and from −2.22 to −0.83 for N."]}, "run_times": {"this_property": ["r²SCAN DFPT Γ-point phonons, permittivity and Born charges with their ground state (20 atoms, 24 k-points, further k-points of its own for the field's response): 1.7 min on 16 vCPUs (Intel Xeon)."]}}